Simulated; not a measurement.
{"property": "core-level binding energies and their shifts (XPS)", "surface": "bare CoSi₂(111), ending in a Si–Co–Si trilayer", "species": "Si2Cl6 (hexachlorodisilane), after a reaction on the surface. It is split into Cl5Si2 (bonded to the surface's Co) and Cl (bonded to the surface's Co and Si). Within the adsorbate 1 Si–Cl bond opened.", "structure_from": "r²SCAN+rVV10 in our DFT code relaxed it, after a search with a learned potential. That search was for the whole adsorbate and met this product on the way, so other products may lie lower, and the barrier to it wasn't calculated. In that functional it lies at -1.59 eV from the clean slab and the free adsorbate.", "series": ["Core levels of the products of the adsorption of Si2Cl6 on bare silicides and aluminides, changing the compound"], "slab": "The slab was cut from the bulk crystal, with 3 Si–Co–Si trilayers. The lowest is held at the bulk's places. Here its cell has 56 Si, 27 Co and 6 Cl in all, on 1.10 nm², which makes 0.91 of the added species per nm².", "definition": "A binding energy is the energy that takes one electron out of that atom's core shell, with the other electrons relaxed and the nuclei held, as in the main line of an X-ray photoelectron spectrum (XPS). It counts from the Fermi level. For a shift from a gas, the clean face's work function is added. A shift is this line less the other, so that a positive one is a higher binding energy. Its initial-state part is the change in the depth of the shell's Kohn–Sham level without a hole, and its final-state part is the rest, which is negative where the hole is better screened. Satellites, multiplets and vibrations are left out.", "method": "Plane-wave PAW DFT in VASP 6.6.1, in r²SCAN, RPBE and PBEsol, all on that one structure, with a cutoff of 450 eV, real-space projectors, Gaussian smearing of 0.15 eV, a shifted 3×3 mesh, and the Coulomb kernel cut off across the vacuum. The PAW files are Si_GW, Co and Cl_GW. Each energy is the difference of two self-consistent total energies, with and without the hole (ΔSCF). The hole is spherical and has no spin, and the rest of the core is frozen. The runs have no spin. The electron goes to the Fermi level. Our own classical correction, for a charge and its mirror image with the calculated dipole, takes out the repulsion of the hole's periodic images. Charges are Bader's, from critic2, and count the hole's own. They're only a rough guide to a shift, since a hole makes its atom's basin swell, and the border between two atoms of one element moves easily. So a species' gain of Bader electrons overstates what the hole draws from the slab, most of all where its atom is bonded to the surface. A bond here is a distance within about 0.4 Å of the sum of two covalent radii.", "scale": "The calculation gives only differences, so each functional is made to match one measured line of each element, which no shift depends on: Si 2p3/2 at 107.1 eV in SiH4 gas (our estimate from the 107.3 eV that Ozaki et al., 2016 give for Si 2p, which we take for the doublet's centre); Cl 2p3/2 at 207.39 eV in HCl gas (as given by Beach, 1985); Co 2p3/2 at 778.06 eV from the Fermi level in CoTe₂ (as given by Shelke et al., 2025).", "known_errors": "Our lab check was on faces of metals, clean and with atoms or small molecules. r²SCAN missed 19 measured shifts of the substrate's own top atoms by 0.07 eV on average, or 20% of their mean size (RPBE by 0.06 eV and PBEsol by 0.06 eV), and by 0.1 at most, and had the right sign in 15 of the 15 of 0.2 eV or more. It missed 34 binding energies by 0.20 eV on average, or 0.05% (RPBE by 0.26 eV and PBEsol by 0.27 eV), and by 0.7 at most. In a change of those from one species or surface to another it missed by 0.29 eV, or 23% of the changes' mean size. That met our own marks. It had no case like this one, with such a species on this sort of substrate, so these values' errors may be larger. The scale of Co is set in a metallic crystal, and carries over to other materials less well. On such scales r²SCAN's binding energies of gases were off from measurements by -0.1 to +0.1 eV for Sn, -1.2 to -0.3 eV for Ti, -1.1 to -0.3 eV for Cr, +0.3 to +0.4 eV for Fe and +0.2 to +0.9 eV for Co (at most 0.3%), and no other element was tested. A distance between such a line and another element's has that error too, and shifts between like compounds should be surer. On the molecules by which we chose the PAW files, r²SCAN's shifts differed on average from those of all-electron PySCF, whose whole core relaxes, by 0.18 eV for Si (7%; 6 molecules; 0.11 eV in the final-state part alone), 0.09 eV for Cl (3%; 7 molecules; 0.03 eV in the final-state part alone) and 0.04 eV for Co (5%; 2 molecules; 0.17 eV in the final-state part alone). In tests on Al, Cu or Ru, a line moved by 0.02 eV on average and 0.07 at most with the holes twice as far apart, at the same coverage (6 holes, in PBEsol); by 0.01 eV on average and 0.02 at most with a finer k-mesh (6 holes, in PBEsol); by 0.04 eV on average and 0.14 at most with a cutoff of 600 eV and exact projectors (6 holes, in r²SCAN). At the top of a tall species the holes' distance moved one by 0.11 eV. No thicker slab of a metal was tested. No shift of a surface species from a free molecule was checked against measurements, and such a one also has the error of the face's vacuum level. The lines are for this coverage, and include the field of the species in the other cells. In three PBEsol tests outside metals, a quarter of the coverage moved a line by 0.14 to 0.37 eV, or 14 to 27% of the species' change to the vacuum level. A line also depends on its structure: bonds 0.02 Å shorter moved one molecule's Hf 4f by 0.22 eV.", "substrate": {"about": "Its own lines are of a hole in a supercell of 81 atoms of the bulk crystal, at the slab's calculated lattice. The scales' crystals have lattices of their own, so even a pure metal's line can differ a little from the one that sets its scale.", "binding_energy_eV": {"Co 2p3/2": {"r²SCAN": 778.54, "RPBE": 778.61, "PBEsol": 778.59}, "Si 2p3/2": {"r²SCAN": 99.39, "RPBE": 99.5, "PBEsol": 99.58}}, "clean_face's_work_function_eV": {"r²SCAN": 5.29, "RPBE": 5.06, "PBEsol": 5.2}, "work_function_with_the_species_in_r²SCAN_eV": 5.77}, "lines": [{"line": "Si 2p3/2", "atom": "Si1", "which_is": "Si in Cl5Si2, bonded to 2 Cl and Si, and to Co of the surface", "atoms_like_it_with_itself": 1, "bond_lengths_ang": {"Cl": [2.1, 2.12], "Si": [2.41], "surface Co": [2.3]}, "height_over_the_clean_face's_outermost_heavy_atom_ang": 1.9, "binding_energy_eV": {"r²SCAN": 100.67, "RPBE": 100.68, "PBEsol": 100.73}, "shifts": [{"from": "the substrate's own line", "eV": {"r²SCAN": 1.28, "RPBE": 1.18, "PBEsol": 1.16}, "initial-state_part_in_r²SCAN_eV": 0.77, "final-state_part_in_r²SCAN_eV": 0.51}, {"from": "free Si2Cl6's Si bonded to 3 Cl and Si", "eV": {"r²SCAN": -3.23, "RPBE": -3.22, "PBEsol": -3.12}, "initial-state_part_in_r²SCAN_eV": -0.82, "final-state_part_in_r²SCAN_eV": -2.41}], "in_r²SCAN": {"bader_charge_without_and_with_the_hole_e": [1.52, 0.58], "species'_gain_of_bader_electrons_with_the_hole": 0.95, "correction_for_the_hole's_images_already_included_eV": -0.03}}, {"line": "Cl 2p3/2", "atom": "Cl2", "which_is": "Cl, bonded to Si and Co of the surface", "atoms_like_it_with_itself": 1, "bond_lengths_ang": {"surface Si": [2.17], "surface Co": [2.35]}, "height_over_the_clean_face's_outermost_heavy_atom_ang": 1.7, "binding_energy_eV": {"r²SCAN": 198.73, "RPBE": 198.76, "PBEsol": 198.83}, "shifts": [{"from": "free Si2Cl6's Cl bonded to Si", "eV": {"r²SCAN": -2.44, "RPBE": -2.52, "PBEsol": -2.39}, "initial-state_part_in_r²SCAN_eV": 0.45, "final-state_part_in_r²SCAN_eV": -2.89}], "in_r²SCAN": {"bader_charge_without_and_with_the_hole_e": [-0.65, -0.09], "species'_gain_of_bader_electrons_with_the_hole": 0.5, "correction_for_the_hole's_images_already_included_eV": -0.01}}, {"line": "Si 2p3/2", "atom": "Si3", "which_is": "Si in Cl5Si2, bonded to 3 Cl and Si", "atoms_like_it_with_itself": 1, "bond_lengths_ang": {"Cl": [2.04, 2.06, 2.06], "Si": [2.41]}, "height_over_the_clean_face's_outermost_heavy_atom_ang": 3.4, "binding_energy_eV": {"r²SCAN": 101.66, "RPBE": 101.59, "PBEsol": 101.61}, "shifts": [{"from": "the substrate's own line", "eV": {"r²SCAN": 2.27, "RPBE": 2.09, "PBEsol": 2.04}, "initial-state_part_in_r²SCAN_eV": 1.14, "final-state_part_in_r²SCAN_eV": 1.13}, {"from": "free Si2Cl6's Si bonded to 3 Cl and Si", "eV": {"r²SCAN": -2.24, "RPBE": -2.31, "PBEsol": -2.24}, "initial-state_part_in_r²SCAN_eV": -0.44, "final-state_part_in_r²SCAN_eV": -1.8}], "in_r²SCAN": {"bader_charge_without_and_with_the_hole_e": [2.0, 1.37], "species'_gain_of_bader_electrons_with_the_hole": 0.61, "correction_for_the_hole's_images_already_included_eV": -0.1}}, {"line": "Cl 2p3/2", "atom": "Cl4", "which_is": "Cl in Cl5Si2, bonded to Si", "atoms_like_it_with_itself": 5, "bond_lengths_ang": {"Si": [2.04]}, "height_over_the_clean_face's_outermost_heavy_atom_ang": 5.3, "doubt": "The hole draws much of an electron from the slab, although it lies over 4 Å above the surface. That state may be weak in a spectrum, whose main line would then lie higher.", "binding_energy_eV": {"r²SCAN": 199.08, "RPBE": 199.12, "PBEsol": 199.12}, "shifts": [{"from": "free Si2Cl6's Cl bonded to Si", "eV": {"r²SCAN": -2.08, "RPBE": -2.16, "PBEsol": -2.1}, "initial-state_part_in_r²SCAN_eV": -0.61, "final-state_part_in_r²SCAN_eV": -1.47}], "in_r²SCAN": {"bader_charge_without_and_with_the_hole_e": [-0.72, -0.03], "species'_gain_of_bader_electrons_with_the_hole": 0.57, "range_of_the_like_atoms'_initial-state_shifts_from_this_one_eV": [-0.1, 0.19], "correction_for_the_hole's_images_already_included_eV": -0.3}}, {"line": "Co 2p3/2", "atom": "Co5", "which_is": "surface Co bonded to 7 Si, and to Si of the species", "atoms_like_it_with_itself": 1, "bond_lengths_ang": {"Si": "2.22 to 2.51", "species Si": [2.3]}, "height_over_the_clean_face's_outermost_heavy_atom_ang": -0.4, "binding_energy_eV": {"r²SCAN": 778.69, "RPBE": 778.72, "PBEsol": 778.71}, "shifts": [{"from": "the substrate's own line", "eV": {"r²SCAN": 0.15, "RPBE": 0.12, "PBEsol": 0.12}, "initial-state_part_in_r²SCAN_eV": 0.27, "final-state_part_in_r²SCAN_eV": -0.12}], "in_r²SCAN": {"bader_charge_without_and_with_the_hole_e": [-1.03, -0.76], "correction_for_the_hole's_images_already_included_eV": 0.0}}, {"line": "Si 2p3/2", "atom": "Si6", "which_is": "surface Si bonded to 3 Co and 3 Si, and to Cl of the species", "atoms_like_it_with_itself": 1, "bond_lengths_ang": {"Co": [2.21, 2.22, 2.33], "Si": [2.58, 2.61, 2.61], "species Cl": [2.17]}, "height_over_the_clean_face's_outermost_heavy_atom_ang": 0.0, "binding_energy_eV": {"r²SCAN": 99.61, "RPBE": 99.68, "PBEsol": 99.77}, "shifts": [{"from": "the substrate's own line", "eV": {"r²SCAN": 0.22, "RPBE": 0.19, "PBEsol": 0.19}, "initial-state_part_in_r²SCAN_eV": 0.29, "final-state_part_in_r²SCAN_eV": -0.07}], "in_r²SCAN": {"bader_charge_without_and_with_the_hole_e": [0.98, 0.03], "correction_for_the_hole's_images_already_included_eV": 0.0}}, {"line": "Co 2p3/2", "atom": "Co7", "which_is": "surface Co bonded to 7 Si, and to Cl of the species", "atoms_like_it_with_itself": 1, "bond_lengths_ang": {"Si": "2.30 to 2.37", "species Cl": [2.35]}, "height_over_the_clean_face's_outermost_heavy_atom_ang": -0.5, "binding_energy_eV": {"r²SCAN": 778.25, "RPBE": 778.3, "PBEsol": 778.31}, "shifts": [{"from": "the substrate's own line", "eV": {"r²SCAN": -0.29, "RPBE": -0.3, "PBEsol": -0.28}, "initial-state_part_in_r²SCAN_eV": -0.1, "final-state_part_in_r²SCAN_eV": -0.19}], "in_r²SCAN": {"bader_charge_without_and_with_the_hole_e": [-0.77, -0.53], "correction_for_the_hole's_images_already_included_eV": 0.0}}], "agreement_of_the_functionals": {"shifts_whose_sign_they_agree_on": 9, "shifts_whose_sign_they_disagree_on": 0, "their_mean_span": "0.09 eV, or 6% of the shifts' mean size"}, "clean_face's_top_atoms'_binding_energies_in_r²SCAN_eV": ["Si bonded to 3 Co and 3 Si, 0.0 Å deep: 98.54", "Co bonded to 7 Si, 0.7 Å deep: 778.24", "Si bonded to 4 Co and 3 Si, 1.4 Å deep: 99.23", "Si bonded to 4 Co, 2.9 Å deep: 99.33"], "structure": {"about": "In Å, with z along the outward normal. The atoms with lines are numbered, and the rest of the species and the slab's nearest atoms follow.", "cell_ang": [[11.259, 0.0, 0.0], [-5.629, 9.75, 0.0], [0.0, 0.0, 23.0]], "atoms": ["Si1 0.00 0.00 0.00", "Cl2 3.36 -0.77 -0.26", "Si3 0.99 1.61 1.49", "Cl4 0.63 0.97 3.38", "Co5 0.21 -0.13 -2.28", "Si6 2.06 -1.29 -1.91", "Co7 4.01 -0.13 -2.43", "Cl -1.93 0.46 0.75", "Cl 0.38 -1.80 1.00", "Cl 2.99 2.08 1.40", "Cl 0.01 3.41 1.23", "Co 2.07 -3.37 -2.66", "Si -1.72 -1.25 -1.95", "Si 0.20 2.12 -1.96", "Si 3.98 2.13 -1.96", "Si 5.96 -1.25 -1.98", "Si 5.84 0.95 -3.37", "Si 2.08 0.92 -3.30", "Si 3.97 -2.29 -3.37", "Si 3.97 -0.12 -4.80", "Si -1.63 0.94 -3.36", "Si 0.17 -2.29 -3.36", "Si 0.22 -0.13 -4.79", "Si 7.73 2.06 -1.98"]}, "run_times": ["the ground state of a slab in VASP, in PBEsol and then RPBE and then r²SCAN (89 atoms): 1,074 s on 16 vCPUs (AMD EPYC).", "a core hole of a slab in VASP, in PBEsol and then RPBE and then r²SCAN, 7 runs (89 atoms): 1,150 to 2,528 s each on 16 vCPUs (AMD EPYC, Intel Xeon)."]}